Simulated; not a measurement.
{"formula": "Cs2TcOBr5", "space_group": "I4mm", "property": "spin–orbit splittings at the band edges", "method": {"name": "r²SCAN with spin–orbit coupling", "program": "dft", "known_error": "In our tests on 11 semiconductors with no atom heavier than tellurium, r²SCAN's split-off energies were typically 5% under the measured ones (in Carrier and Wei, arXiv:cond-mat/0403409), while its gaps are usually too narrow, and its spin splittings have had only one test against measurement (Sakano et al., arXiv:1205.3005)."}, "notes": ["The bands, and so the gap, were made self-consistent with spin–orbit coupling, with no atom moved.", "Coordinates of k are in the reciprocal axes of the conventional cell."], "caution": "The crystal's structure or ground state is in some doubt; see the notes after the results.", "values": {"r²SCAN_gap_without_the_coupling_eV": 0.8, "r²SCAN_gap_with_the_coupling_eV": 0.8, "valence_top_at": "zone-boundary point k = (0.5, 0.5, 0)", "conduction_bottom_at": "zone-boundary point k = (0.5, 0.5, 0)", "valence_spin_splitting_meV": 0, "valence_spin_splitting_coefficient_α_eV_Å": "under 0.05", "conduction_spin_splitting_meV": 0, "conduction_spin_splitting_coefficient_α_eV_Å": "under 0.05"}, "structure": {"cell": {"a": 7.528, "c": 10.268}, "sites": [["Cs", "4b", 0, 0.5, 0], ["Tc", "2a", 0, 0, 0.2254], ["O", "2a", 0, 0, 0.0648], ["Br", "2a", 0, 0, 0.4887], ["Br", "8c", 0.2372, 0.2372, 0.2497]], "relaxed_in": "r²SCAN+rVV10", "starting_structure": "a calculated one from the Alexandria database"}, "ground_state": {"method": "r²SCAN+rVV10", "program": "dft", "energy_above_hull_meV_per_atom": 87, "magnetic_order": "none"}, "notes_on_the_results": {"notes": ["Without the coupling, neither edge is a threefold level that lies clear of the other bands, so no split-off energy is given.", "Spins at the valence edge: the band's two branches lie within 1 meV of each other. Near the zone-boundary point k = (0.5, 0.5, 0) they have no splitting that is linear in k, or one with a coefficient under 0.05 eV Å. The fit gives about 0.013, which is too small to be resolved here.", "Spins at the conduction edge: the band's two branches lie within 1 meV of each other. Near the zone-boundary point k = (0.5, 0.5, 0) they have no splitting that is linear in k, or one with a coefficient under 0.05 eV Å. The fit gives about 0.005, which is too small to be resolved here.", "The remaining notes are on the crystal's structure and ground state.", "At its size, the gap in r²SCAN+rVV10 is typically 20 to 40% too narrow, by our tests, and can be under half the real one."]}, "run_times": {"this_property": ["r²SCAN single point, 2 runs (9 atoms): 11 s (3×3×3 k-mesh) and 15 s (5×5×5 k-mesh) on 4 vCPUs (Intel Xeon).", "r²SCAN single point with band energies, 2 runs (9 atoms, 75 k-points): 12 s (bands at 4 k-points) and 31 s (bands at 57 k-points) on 4 vCPUs (Intel Xeon).", "r²SCAN+SOC single point with band energies (9 atoms, 75 k-points, with a search for the band edges over many further k-points): 28 s on 16 vCPUs (Intel Xeon).", "Together these used 12 vCPU-minutes."]}}